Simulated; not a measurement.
{"formula": "TeI4", "space_group": "I4_1/amd", "property": "relaxed structure and ground state", "method": {"name": "vdW-DF-cx", "program": "VASP 6.6.1", "in_general": "The crystal is relaxed with density functional theory in VASP, a plane-wave PAW code, using vdW-DF-cx, a nonlocal van der Waals functional, with spin. DFT starts from a learned potential's guess (PET-MAD or PET-OMat) where that lies near the starting structure, and from the starting structure too where the guess goes far. A few collinear magnetic orders are tried wherever a moment survives, and the relaxation keeps the starting symmetry unless such an order lowers it. All this is at 0 K, for perfectly ordered crystals, without zero-point energy, spin–orbit coupling or a Hubbard U. VASP gives the energies, forces and stresses, and our own optimiser moves the atoms and the cell, with the stress corrected for the finite cutoff.", "caveats": ["Spin–orbit coupling, which is left out, may narrow this gap. In our tests on 207 iodides, pooled over methods from PBE and r²SCAN to hybrids and G₀W₀, it took 0.2 eV off the gap in the median, and up to 0.5."]}, "values": {"volume_Å3_per_atom": 40.74, "density_g_per_cm3": 5.18, "formation_energy_eV_per_atom": -0.091, "band_gap_eV": 1.38, "least_direct_gap_eV": 1.42, "magnetic_order": "none"}, "structure": {"origin_choice": 2, "cell": {"a": 16.734, "c": 11.64}, "sites": [["Te", "16h", 0, 0.1107, 0.2294], ["I", "16h", 0, 0.119, 0.5067], ["I", "16h", 0, 0.1261, -0.0091], ["I", "32i", 0.1257, -0.0002, 0.2411]], "relaxed_in": "vdW-DF-cx", "starting_structure": "a calculated one from the Materials Project", "before_relaxation": {"space_group": "I4_1/amd", "origin_choice": 2, "cell": {"a": 17.337, "c": 12.095}, "sites": [["Te", "16h", 0, 0.1116, 0.23], ["I", "16h", 0, 0.124, 0.5014], ["I", "16h", 0, 0.1259, 0.0015], ["I", "32i", 0.1201, 0.0045, 0.2399]]}}, "notes_on_the_results": {"notes": ["Relaxed TeI₄: space group I4_1/amd, 40 atoms in the primitive cell, 40.74 Å³ per atom, 5.18 g/cm³", "Neighbours: Te has 6 I (3 at 2.79 to 2.81 and 3 at 3.20 to 3.23 Å). I1 has 3 Te (2 at 3.20 and 1 at 3.23 Å). I2 has 1 Te at 2.79 Å. I3 has 1 Te at 2.81 Å.", "The strongest bonds, judged by their lengths, form separate Te₄I₁₆ groups, and the shortest contact between those is I–I at 3.98 Å.", "Formation energy: −0.091 eV per atom, from trigonal Te (space group P3_121) and solid I₂ (space group Cmce).", "Magnetism: no moments survive from a start with parallel spins.", "Band gap (vdW-DF-cx): 1.38 eV, indirect, from Γ to a point near k = (0, 0, 0.53). At their nearest, the two edges' k-points lie 0.29 Å⁻¹ apart. The least direct gap is 1.42 eV, at a point near k = (0.28, 0, 0.45). Spin–orbit coupling, which is left out, may narrow this gap. In our tests on 207 iodides, pooled over methods from PBE and r²SCAN to hybrids and G₀W₀, it took 0.2 eV off the gap in the median, and up to 0.5. Here k is in the reciprocal axes of the conventional cell."]}, "run_times": {"this_calculation": ["The learned potential PET-MAD, first guess at the structure, which DFT may not use (40 atoms): 12 s on 4 vCPUs (AMD EPYC).", "VASP, vdW-DF-cx single point (40 atoms, 4 k-points, spin-polarised, light settings): 3.7 min on 32 vCPUs (AMD EPYC).", "The learned potential PET-OMat, finite-difference Hessian to precondition DFT's relaxation, 2 runs (40 atoms): 10 to 11 s each on 4 vCPUs (AMD EPYC).", "VASP, vdW-DF-cx relaxation, 2 runs (40 atoms): 16 min (3×3×3 k-mesh, 3 steps) and 19 min (4 k-points, 6 steps) on 32 vCPUs (Intel Xeon).", "VASP, vdW-DF-cx single point with band energies (40 atoms, 2×2×2 k-mesh, bands at 202 k-points): 60 min on 32 vCPUs (AMD EPYC).", "Together these used 53 vCPU-hours."]}}